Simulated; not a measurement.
{"formula": "Ba3MgSn2", "space_group": "Ibam", "property": "elastic stiffness", "method": {"name": "r²SCAN, from the stresses under strains of about 1% with the atoms relaxed, at 0 K", "program": "dft", "known_error": "In our tests of r²SCAN on semiconductors and insulators without moments, the bulk modulus was typically 6% from the measured one (167 crystals), and the shear modulus 4%, mostly too high (57). The strained cells have tetrahedra with Blöchl's correction."}, "notes": ["The constants are the independent ones, in Voigt's notation, with x along a and y in the plane of a and b.", "The first three moduli are a polycrystal's, as Hill's means of Reuss's and Voigt's bounds, and they give the sound speeds and the Debye temperature. The hydrostatic bulk modulus is a single crystal's, in the limit of zero pressure. The minimum conductivity is Cahill's estimate of what vibrations alone would carry in the same solid fully disordered, at high temperature, and isn't the crystal's.", "An elastically stable crystal can still have unstable vibrations.", "The values leave out spin–orbit coupling."], "caution": "The crystal's structure or ground state is in some doubt; see the notes after the results.", "values": {"bulk_modulus_GPa": 22.4, "shear_modulus_GPa": 12.2, "young_modulus_GPa": 31.0, "poisson_ratio": 0.27, "elastically_stable": true, "elastic_constants_GPa": {"C11": 28.5, "C12": 21.5, "C13": 9.4, "C22": 37.6, "C23": 20.7, "C33": 41.4, "C44": 14.2, "C55": 18.1, "C66": 17.4}, "density_g_per_cm3": 4.6, "hydrostatic_bulk_modulus_GPa": 21.4, "bulk_modulus_bounds_GPa": [21.4, 23.4], "shear_modulus_bounds_GPa": [10.8, 13.7], "universal_anisotropy_index": 1.4, "bulk_over_shear_modulus": 1.83, "young_moduli_along_x_y_z_GPa": [16.0, 16.5, 29.6], "linear_compressibilities_along_x_y_z_per_TPa": [29.0, 0.45, 17.3], "longitudinal_sound_speed_km_per_s": 2.9, "transverse_sound_speed_km_per_s": 1.63, "mean_sound_speed_km_per_s": 1.81, "debye_temperature_K": 157, "minimum_lattice_thermal_conductivity_W_per_m_K": 0.29}, "structure": {"cell": {"a": 8.237, "b": 16.09, "c": 7.333}, "sites": [["Ba", "4a", 0, 0, 0.25], ["Ba", "8j", 0.1884, 0.3229, 0], ["Mg", "4b", 0.5, 0, 0.25], ["Sn", "8j", 0.2116, 0.6091, 0]], "relaxed_in": "r²SCAN", "starting_structure": "a calculated one from the Alexandria database"}, "ground_state": {"method": "r²SCAN", "program": "dft", "energy_above_hull_meV_per_atom": 82, "magnetic_order": "none"}, "notes_on_the_results": {"notes": ["The remaining notes are on the crystal's structure and ground state.", "In r²SCAN, a gap as narrow as this crystal's is often half the real one, or less."]}, "run_times": {"this_property": ["r²SCAN relaxation in a fixed cell for the elastic constants, 7 runs (12 atoms, 10×10×10 k-mesh): from 46 s (3 steps) to 2.0 min (4 steps) on 16 vCPUs, summing to 8.9 min.", "r²SCAN single point for the elastic constants (12 atoms, 10×10×10 k-mesh): 19 s on 16 vCPUs (AMD EPYC).", "Together these used 2.5 vCPU-hours."]}}